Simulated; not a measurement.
{"material": "amorphous Al₄₉La₃₄Ba₁₇ oxide", "family": "amorphous high-κ oxides", "design": {"base": "Al", "second": "Ba", "second_percent": 17, "third": "La", "third_percent": 34, "fourth": null, "fourth_percent": 0, "nitrogen": 0}, "nominal_atomic_percent": {"Al": 20.29, "Ba": 7.04, "La": 14.08, "O": 58.59}, "method": "One cell of this glass, which learned potentials quenched from the melt and DFT then relaxed. One cell's values scatter about the glass's. Springs kept the hot anions from pairing. So fast a quench leaves more disorder than a real glass has, and the composition may really crystallise or unmix. VASP then calculated the cells in r²SCAN+rVV10 at one k-point, without spin. A cell counts as relaxed if no force is over 0.15 eV/Å. A learned potential proposes how the ions follow a strain or a field, and directions in which it slides are pinned. That can leave one cell's modulus a fifth too high. The moduli are Voigt's averages, an upper bound. Neighbours are counted within 1.32 times the cation's usual distance to its three nearest anions, and their means are over the cations. The mean bond length averages each kind of bond's median. The formation energy is from the elements' crystals and molecules, whose runs had their own cutoff and k-meshes, with no correction. The electrons' responses are plain r²SCAN's. The spectrum is of independent electrons on a finer mesh, with the empty bands raised by HSE06's shift. Tauc's line is fitted where α is 30,000 to 200,000 per cm, and no gap is given where it ends well below the cells' lowest transitions. The index is at 633 nm, from ε∞ in a finite field, with that spectrum's dispersion.", "check_against_measurements": {"summary": "Against measurements on dense films and bulk glasses of oxides and oxynitrides, this method's mean error, and its root-mean-square error in a change, were: density 1% low and 5% (45 cases); Young's modulus 18% low and 21% (29 cases); index 1% high and 3% (34 cases); dielectric constant κ 3% low and 37% (76 cases); Tauc gap 13% low and 23% (31 cases, and 1 with no value). Over amorphous materials of all sorts, they were 1% high and 2% for 50 bond lengths, and 1% high and 13% for 53 coordination numbers. No formation energy or thermal conductivity was compared.", "properties": {"density": {"bar": "met", "least_change_taken_as_resolved": "12%"}, "Young's modulus": {"bar": "missed, with an error in a change of 21% (23% among films), against a bar of 11% and 64% for predicting no change", "least_change_taken_as_resolved": "26%"}, "refractive index": {"bar": "missed, with an error in a change of 4.1% among films, against a bar of 3.5% and 19% for predicting no change", "least_change_taken_as_resolved": "7%"}, "dielectric constant κ": {"bar": "missed, with an error in a change of 37% (45% among films), against a bar of 15% and 90% for predicting no change", "least_change_taken_as_resolved": "57%"}, "Tauc gap": {"bar": "missed, with an error in a change of 23%, against a bar of 9% and 39% for predicting no change", "least_change_taken_as_resolved": "26%"}, "mean bond length": {"bar": "missed, with an error in a change of 2.7% among films, against a bar of 2% and 22% for predicting no change", "least_change_taken_as_resolved": "4%"}, "mean coordination number": {"bar": "missed, with an error in a change of 13% (15% among films), against a bar of 10% and 69% for predicting no change", "least_change_taken_as_resolved": "17%"}}}, "known_limit": "In the comparison with measurements, five of nine films with much La or Zr had a calculated κ of 1.6 to 1.8 times the measured one, though two of LaLuO₃ had a third too little. So a rise in κ that comes from adding either may not be real.", "atoms_in_the_cell": {"Al": 20, "Ba": 7, "La": 14, "O": 58}, "density_g_per_cm3": 4.819, "youngs_modulus_gpa": 73.992, "mean_coordination": 5.537, "mean_bond_length_angstrom": 2.295, "formation_energy_ev_per_atom": -3.402, "bulk_modulus_gpa": 72.203, "shear_modulus_gpa": 27.833, "failures": [], "structure_from_the_learned_potential": {"cubic_cell_side_angstrom": 11.452, "positions_angstrom": {"Al": [[7.1, 6.798, 0.122], [10.635, 0.037, 4.584], [2.529, 0.573, 6.129], [4.173, 10.193, 7.761], [0.841, 4.362, 2.344], [3.752, 10.661, 2.411], [9.067, 0.823, 1.865], [9.065, 0.309, 10.308], [9.923, 5.537, 0.776], [8.791, 9.453, 5.908], [6.616, 1.87, 9.684], [6.094, 5.04, 3.758], [3.074, 5.817, 4.165], [6.927, 4.838, 8.988], [4.93, 6.573, 2.03], [7.144, 10.938, 8.184], [10.108, 4.467, 9.14], [1.655, 3.058, 8.537], [1.457, 1.087, 3.065], [1.806, 7.015, 1.703]], "Ba": [[9.069, 8.245, 9.42], [5.161, 8.667, 5.067], [6.949, 0.382, 4.507], [0.262, 9.716, 0.881], [8.626, 7.606, 3.0], [5.593, 2.947, 6.473], [7.066, 3.211, 0.93]], "La": [[8.671, 5.741, 6.541], [0.831, 10.773, 8.61], [0.896, 3.442, 5.717], [9.093, 3.371, 3.904], [9.33, 1.833, 7.384], [4.181, 2.521, 2.978], [3.771, 6.177, 7.334], [11.276, 2.209, 11.328], [3.748, 4.577, 11.203], [1.293, 8.909, 4.713], [0.705, 6.662, 10.041], [6.571, 10.539, 0.508], [3.325, 0.813, 11.029], [3.887, 8.452, 10.341]], "O": [[2.205, 3.024, 10.189], [9.549, 2.459, 1.565], [4.156, 11.428, 6.467], [3.305, 6.774, 2.655], [3.208, 6.297, 9.616], [7.593, 9.335, 4.616], [2.584, 6.911, 5.409], [3.25, 10.569, 9.236], [6.32, 3.18, 3.674], [8.265, 1.87, 10.339], [5.126, 4.826, 2.092], [10.338, 4.417, 5.574], [2.58, 0.442, 1.905], [8.5, 4.099, 8.486], [4.216, 2.646, 0.779], [5.849, 9.841, 8.079], [5.981, 3.552, 9.772], [8.832, 7.951, 6.777], [2.255, 4.35, 7.489], [0.439, 11.186, 3.396], [5.653, 0.788, 10.617], [3.221, 9.565, 3.632], [8.37, 10.852, 6.925], [10.871, 1.494, 5.574], [0.943, 2.586, 2.233], [7.35, 0.711, 1.796], [6.031, 6.942, 3.293], [10.422, 6.045, 8.516], [9.326, 0.579, 3.56], [6.171, 5.273, 7.466], [9.67, 11.364, 0.47], [6.799, 1.236, 8.07], [7.243, 6.266, 9.92], [5.289, 6.883, 0.354], [2.134, 7.919, 0.242], [4.259, 10.059, 0.786], [0.677, 7.833, 2.727], [1.052, 0.352, 10.827], [2.326, 1.561, 4.602], [7.89, 10.595, 9.776], [10.36, 4.45, 10.877], [0.237, 8.812, 9.57], [10.631, 4.927, 2.301], [11.293, 3.233, 8.588], [10.359, 9.866, 5.208], [1.961, 1.677, 7.452], [10.553, 7.075, 0.217], [4.958, 0.295, 3.042], [8.149, 5.681, 1.054], [3.708, 8.469, 7.579], [1.518, 10.626, 6.329], [10.323, 0.497, 9.156], [7.777, 5.338, 4.37], [7.982, 2.571, 5.779], [1.653, 5.307, 1.059], [7.622, 8.408, 0.513], [4.554, 5.034, 4.794], [1.863, 4.599, 3.781]]}}, "structure_relaxed_by_dft": {"cubic_cell_side_angstrom": 11.465, "positions_angstrom": {"Al": [[7.115, 6.809, 0.117], [10.648, 0.032, 4.583], [2.524, 0.582, 6.142], [4.181, 10.203, 7.772], [0.834, 4.363, 2.347], [3.755, 10.684, 2.417], [9.077, 0.828, 1.869], [9.074, 0.297, 10.318], [9.928, 5.537, 0.782], [8.796, 9.463, 5.897], [6.641, 1.886, 9.69], [6.105, 5.048, 3.756], [3.081, 5.81, 4.169], [6.938, 4.858, 9.002], [4.941, 6.576, 2.026], [7.155, 10.953, 8.185], [10.126, 4.479, 9.144], [1.647, 3.06, 8.544], [1.455, 1.091, 3.073], [1.809, 7.019, 1.722]], "Ba": [[9.105, 8.258, 9.411], [5.169, 8.667, 5.064], [6.953, 0.385, 4.513], [0.238, 9.707, 0.882], [8.666, 7.61, 2.997], [5.609, 2.964, 6.475], [7.051, 3.188, 0.929]], "La": [[8.688, 5.743, 6.546], [0.85, 10.79, 8.636], [0.897, 3.45, 5.723], [9.092, 3.36, 3.907], [9.343, 1.835, 7.395], [4.195, 2.525, 2.994], [3.765, 6.188, 7.344], [11.265, 2.205, 11.335], [3.742, 4.584, 11.214], [1.3, 8.918, 4.716], [0.705, 6.648, 10.086], [6.569, 10.554, 0.507], [3.327, 0.823, 11.049], [3.878, 8.462, 10.361]], "O": [[2.211, 3.033, 10.194], [9.538, 2.472, 1.564], [4.152, 11.453, 6.492], [3.312, 6.757, 2.656], [3.185, 6.307, 9.629], [7.595, 9.352, 4.604], [2.59, 6.913, 5.408], [3.259, 10.577, 9.253], [6.343, 3.183, 3.673], [8.294, 1.87, 10.343], [5.147, 4.829, 2.092], [10.347, 4.412, 5.57], [2.593, 0.463, 1.919], [8.514, 4.116, 8.497], [4.182, 2.663, 0.795], [5.859, 9.859, 8.078], [6.002, 3.567, 9.789], [8.838, 7.959, 6.767], [2.244, 4.351, 7.49], [0.444, 11.195, 3.395], [5.668, 0.823, 10.641], [3.224, 9.568, 3.626], [8.383, 10.86, 6.923], [10.883, 1.49, 5.577], [0.913, 2.583, 2.248], [7.36, 0.698, 1.802], [6.047, 6.945, 3.29], [10.461, 6.053, 8.515], [9.335, 0.59, 3.567], [6.159, 5.283, 7.484], [9.695, 11.396, 0.471], [6.822, 1.24, 8.08], [7.274, 6.29, 9.924], [5.301, 6.884, 0.344], [2.14, 7.933, 0.268], [4.265, 10.086, 0.788], [0.672, 7.825, 2.753], [1.052, 0.363, 10.85], [2.328, 1.564, 4.611], [7.891, 10.605, 9.783], [10.396, 4.475, 10.882], [0.272, 8.816, 9.576], [10.636, 4.933, 2.309], [11.297, 3.233, 8.597], [10.364, 9.863, 5.186], [1.952, 1.679, 7.465], [10.547, 7.093, 0.244], [4.961, 0.301, 3.059], [8.153, 5.678, 1.049], [3.72, 8.476, 7.594], [1.516, 10.642, 6.336], [10.331, 0.466, 9.157], [7.783, 5.342, 4.382], [7.987, 2.573, 5.8], [1.643, 5.317, 1.06], [7.624, 8.426, 0.52], [4.56, 5.026, 4.791], [1.873, 4.588, 3.779]]}}, "run_times": ["melt and quench on the learned potential PET-MAD-S 1.6 (with VASP's single points, to correct its pressure), 6 runs (99 atoms): 3,265 to 5,814 s each on 4 vCPUs (Intel Xeon).", "r²SCAN+rVV10 relaxation in VASP, 6 runs (99 atoms): 350 to 1,451 s each on 16 vCPUs (AMD EPYC, Intel Xeon).", "r²SCAN response to a field in VASP, 4 runs (99 atoms): 1,360 to 2,567 s each on 16 vCPUs (AMD EPYC, Intel Xeon).", "r²SCAN+rVV10 force constants in VASP, 4 runs (99 atoms): 725 to 2,033 s each on 16 vCPUs (AMD EPYC, Intel Xeon).", "r²SCAN+rVV10 elastic constants in VASP, 6 runs (99 atoms): 1,333 to 1,733 s each on 16 vCPUs (AMD EPYC, Intel Xeon).", "HSE06 levels in VASP, 4 runs (99 atoms): 286 to 459 s each on 16 vCPUs (AMD EPYC).", "r²SCAN optical spectrum in VASP, 4 runs (99 atoms): 929 to 1,384 s each on 16 vCPUs (AMD EPYC)."]}